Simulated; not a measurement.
{"formula": "Bi2Sb2S3", "space_group": "R-3m", "property": "relaxed structure and formation energy", "method": {"name": "r²SCAN+rVV10", "program": "dft", "known_error": "On layered crystals in our tests, it missed measured formation enthalpies by 0.08 eV per atom and volumes by 1.9% on average. Its competing phases and elements may have used any of our builds. Put on one zero, their energies agreed within 0.13 meV per atom in nine of ten, but about one magnetic run in fifty ended in another state."}, "notes": ["The values with spin–orbit coupling rest on a further run, with no atom moved. All the others leave it out. In our tests on four compounds of Pb, formation energies lay 0.12 eV per atom below measured enthalpies on average without the coupling, and 0.03 below with it.", "The hull is built from a list of measured and predicted phases of these elements, in the same method. Most of those were relaxed by a learned potential and then loosely by DFT, which in a few left the potential's cell as it was.", "Without spin–orbit coupling, which lowers free atoms of Tl, Pb, Bi and Po, the cohesive energy is too high.", "A label such as S1 counts that element's sites, in the structure's order.", "Our list of phases has no other structure of this formula, so none was compared.", "Its two gaps alone don't show whether spin–orbit coupling has inverted the bands."], "caution": "Some of these results are doubtful; see the notes after them.", "values": {"formation_energy_eV_per_atom": -0.288, "energy_above_hull_meV_per_atom": 36, "cohesive_energy_eV_per_atom": 3.13, "band_gap_eV": 0.0, "states_at_fermi_level_per_eV_per_atom": 0.03, "unenhanced_sommerfeld_coefficient_mJ_per_K2_per_mol_of_atoms": 0.06, "density_g_per_cm3": 6.48, "volume_Å3_per_atom": 27.73, "magnetic_order": "none", "formation_energy_with_spin_orbit_eV_per_atom": -0.214, "band_gap_with_spin_orbit_eV": 0.15, "dimensions_of_bonding": 2, "is_polar": false, "nearest_neighbours_Å": {"Bi–S": 2.75, "Sb–Sb": 2.86}, "neighbours": {"Bi": "6 S (3 at 2.75 and 3 at 2.98 Å) [BiS₆ octahedron, angles 87 to 96°]", "Sb": "3 Sb at 2.86 Å [trigonal pyramid]", "S1": "6 Bi at 2.98 Å", "S2": "3 Bi at 2.75 Å"}, "lowest_mixture_of_other_formulas": [{"formula": "Bi2S3", "space_group": "Pnma", "share_of_atoms": 0.714, "formation_energy_eV_per_atom": -0.454, "structure_is_from": "the Materials Project"}, {"formula": "Sb", "share_of_atoms": 0.286}], "energy_above_that_mixture_meV_per_atom": 36}, "structure": {"cell": {"a": 4.106, "c": 39.88}, "sites": [["Bi", "6c", 0, 0, 0.2882], ["Sb", "6c", 0, 0, 0.1467], ["S", "3a", 0, 0, 0], ["S", "6c", 0, 0, 0.4135]], "relaxed_in": "r²SCAN+rVV10", "before_relaxation": {"source": "a calculated one, made by putting other elements into a structure from the Materials Project or the Crystallography Open Database and relaxing it with the learned potential PET-OMat", "space_group": "R-3m", "cell": {"a": 4.089, "c": 47.177}, "sites": [["Bi", "6c", 0, 0, 0.2942], ["Sb", "6c", 0, 0, 0.1491], ["S", "3a", 0, 0, 0], ["S", "6c", 0, 0, 0.4025]]}}, "notes_on_the_results": {"notes": ["DFT reaches this structure both by itself and after a learned potential has taken the relaxation's first steps. No distortion of lower symmetry was looked for, except any that an order of spins or orbitals brings, so the crystal may be unstable against one.", "The states at the Fermi level are averaged over about 0.1 eV. Its bands overlap so little that this average may be what gives it most of them, so they and the Sommerfeld coefficient are only rough.", "The crystal's relaxation moved far from the starting structure.", "Through its 6 S, Bi shares edges with 9 Bi, and corners with 3 Bi (Bi–S–Bi 180°). That count leaves out Sb.", "The strongest bonds, judged by their lengths, form layers, and the shortest contact between those is Sb–S at 3.56 Å.", "The formation energy is relative to rhombohedral Bi, rhombohedral Sb and orthorhombic S₈.", "No moments survive from a start with parallel spins.", "It has no gap, as the valence and conduction bands overlap, by at least 0.09 eV.", "Its bands, in r²SCAN+rVV10, touch or overlap only slightly, and that functional can close a real gap."]}, "run_times": {"relaxation_and_ground_state": ["The learned potential PET-MAD, first guess at the structure, which DFT may not use (7 atoms): 11 s on 4 vCPUs (Intel Xeon).", "r²SCAN+rVV10 single point, 2 runs (7 atoms, spin-polarised): 7 s (64 k-points) and 10 s (49 k-points) on 4 vCPUs (Intel Xeon).", "r²SCAN+rVV10 relaxation, 6 runs (7 atoms): from 7 s (64 k-points, 4 steps) to 34 s (256 k-points, 6 steps) on 4 vCPUs (Intel Xeon), summing to 89 s.", "r²SCAN+rVV10 single point with band energies, 4 runs (7 atoms, 128 k-points): from 10 s (bands at 34 k-points) to 15 s (bands at 90 k-points) on 4 vCPUs (AMD EPYC), summing to 47 s.", "r²SCAN+rVV10 single point with band energies (7 atoms, 128 k-points, bands at 441 k-points): 10 s on 16 vCPUs (AMD EPYC).", "r²SCAN+rVV10 single point with density of states (7 atoms, 98 k-points, 784-point k-mesh for the density of states): 11 s on 4 vCPUs (AMD EPYC).", "r²SCAN+rVV10+SOC single point with density of states (7 atoms, 98 k-points, 784-point k-mesh for the density of states): 7 s on 16 vCPUs (AMD EPYC).", "r²SCAN+rVV10+SOC single point with band energies, 2 runs (7 atoms, 98 k-points): 8 s (bands at 11 k-points) and 15 s (with a search for the band edges over many further k-points) on 16 vCPUs (AMD EPYC).", "Together these used 22 vCPU-minutes."]}}